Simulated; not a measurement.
{"formula": "SrP3", "space_group": "C2/m", "property": "point defect", "of": {"defect": "C on P's site", "site": ["P", "4i", 0.3275, 0, 0.3396]}, "method": {"name": "r²SCAN supercell at one k-point, searched from several starting structures in PBEsol, corrected for its size, and set against HSE06's band edges", "program": "VASP 6.6.1, with our DFT code for the band edges and the permittivity, and pydefect 0.10.1 for the correction", "known_error": "Twenty-four acceptors' levels were 0.26 eV from measured ones on average, and mostly too deep; formation energies were 0.5 eV off for Schottky and Frenkel pairs, nearly all in halides, and a like calculation of neutral oxygen vacancies was 0.8 eV off."}, "notes": ["Only the nearest neighbours are listed, so longer bonds may be left out."], "caution": "Some of these results are doubtful; see the notes after them.", "structure": {"cell": {"a": 11.533, "b": 7.442, "c": 8.612, "beta": 103.82}, "sites": [["Sr", "4i", 0.0423, 0, 0.2401], ["Sr", "4i", 0.2933, 0, 0.7234], ["P", "4i", 0.3275, 0, 0.3396], ["P", "4i", 0.4154, 0, 0.1338], ["P", "8j", 0.0976, 0.263, 0.5235], ["P", "8j", 0.1513, 0.2476, 0.987]], "relaxed_in": "r²SCAN", "starting_structure": "a calculated one from the Materials Project"}, "values": {"host_band_gap_eV": 0.97, "stable_charges": [0, -1], "further_charges_may_be_stable": true, "transition_levels": [{"charges": "0/-1", "above_valence_band_eV": null, "below_conduction_band_eV": null}], "formation_energy_with_fermi_level_at_valence_band_top_eV": {"+1": 2.46, "0": null, "-1": 2.48}, "formation_energy_with_fermi_level_in_mid_gap_eV": 1.99, "growth_for_these_energies": {"favours_the_defect": "most", "chemical_potentials_from_elements_at_0_K_eV": {"C": 0.0, "P": -0.27}, "in_equilibrium_with": ["elemental C", "solid SrP₂ from the Materials Project"]}}, "ground_state": {"method": "r²SCAN", "program": "our DFT code", "energy_above_hull_meV_per_atom": 0, "magnetic_order": "none"}, "notes_on_the_results": {"notes": ["Charges from +1 to −1 were calculated, in a supercell of 48 atoms whose images lie 9.9 Å apart. There, at one mean-value k-point, away from Γ, VASP relaxed twelve defect structures with PBEsol, and then, with r²SCAN, the best at each charge that the defect held. A relaxation stops, often at its first step in the second functional, once it is predicted to gain under 4 meV more in the first or 8 meV in the second, and that gain is counted. One that runs out of steps may have up to 50 meV left. The size correction (after Kumagai and Oba) uses a static permittivity of 12.3 to 17.6 by axis. Of three sites it is on the one that is lowest at a charge of −1, by 0.12 and 0.51 eV in PBEsol. Its other charges were started only there, and on another site its levels may differ. Of the four sites that P has, only three were calculated.", "Aligned by the mean electrostatic potential, HSE06's valence-band top lies 0.27 eV below r²SCAN's, and its conduction-band bottom 0.11 eV above r²SCAN's, whose gap is 0.59 eV with the supercell's settings. Unless it is said below, a deep level stays put while those edges move, so its depth changes by that edge's shift.", "The level (0/−1) isn't settled: at a charge of 0, the search for a trapped hole found only one that is spread over many atoms, whose depth this method can't give. Whatever that state's energy, the charges +1 and −1 cross 0.01 eV above the valence-band top and 0.96 eV below the conduction-band bottom, so the acceptor level is at least that deep. It isn't known whether the defect can turn positive.", "At a charge of −1, it has 3 P at 1.84 Å, where P had 3 P at 2.18 to 2.24 Å.", "At a charge of +1 it or the atoms near it can rearrange, but the best such structure that was found misses being stable by 0.01 eV where it comes nearest: it has 3 P at 1.78 to 1.85 Å, where P had 3 P at 2.18 to 2.24 Å (of which 1 P is now 3.07 Å away), and lies 1.0 Å off the site, and one P atom has moved 1.3 Å towards the defect's site.", "These further numbers aren't settled. A state at a charge of 0 isn't counted, since a carrier might trap itself more deeply. If it is counted, then by r²SCAN's own states, at +1, 0 and −1, (0/−1) lies 0.65 eV inside the valence band.", "These numbers aren't settled, and are only for information. With the Fermi level at the valence-band top, the formation energy came out at 2.44 eV or less at a charge of 0. A bound isn't a run's energy, but that of the next charge with a weakly bound carrier added.", "The remaining notes are on the crystal's structure and ground state.", "At its size, the gap in r²SCAN is typically 20 to 40% too narrow, by our tests, and can be under half the real one."]}, "run_times": {"this_property": ["Our DFT code, r²SCAN single point (16 atoms, 30 k-points): 11 s on 4 vCPUs (AMD EPYC).", "Our DFT code, HSE06 single point with band energies (16 atoms, 48 k-points, bands at 3 k-points): 2.3 min on 16 vCPUs (Intel Xeon).", "Our DFT code, r²SCAN single point with band energies (16 atoms, 75 k-points, bands at 4 k-points): 8 s on 4 vCPUs (AMD EPYC).", "Our DFT code, r²SCAN DFPT Γ-point phonons, permittivity and Born charges with their ground state (16 atoms, 128 k-points, further k-points of its own for the field's response): 3.6 min on 16 vCPUs (AMD EPYC).", "pydefect, finite-size charge corrections, 11 runs: 2 to 4 s each on 4 vCPUs (AMD EPYC), summing to 27 s.", "Its runs, timed or not, include those on the perfect crystal, and any on an element, but not those behind its hull of competing phases."]}}